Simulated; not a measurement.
{"formula": "Ag2InGaSe4", "space_group": "I-4", "property": "point defect", "of": {"defect": "In on Ga's site"}, "method": {"name": "DD-RSH-CAM supercell at one k-point, with the atoms held where r²SCAN+rVV10 left them after a search in PBEsol, and corrected for its size", "program": "VASP 6.6.1, with our DFT code for the band gap and the permittivities, and pydefect 0.10.1 for the correction"}, "notes": ["Charges from +2 to −2 were calculated, in a supercell of 48 atoms whose images lie 11.1 Å apart. There, at one mean-value k-point, away from Γ, VASP relaxed 13 defect structures with PBEsol, and then, with r²SCAN+rVV10, the best at each charge that the defect held. A relaxation stops, often at its first step in the second functional, once it is predicted to gain under 4 meV more in the first or 8 meV in the second, and that gain is counted. One that runs out of steps may have up to 50 meV left. The size correction (after Kumagai and Oba) uses a static permittivity of 10.7 to 11.0 by axis.", "An electron that might trap itself beside it wasn't sought. Only the nearest neighbours are listed, so longer bonds may be left out.", "The remaining notes are on the crystal's structure and ground state.", "r²SCAN+rVV10 puts Cu's and Ag's filled d levels too high, so such a compound's gap is typically 0.6 to 1.1 eV too narrow, and can close."], "structure": {"cell": {"a": 6.048, "c": 11.377}, "sites": [["Ag", "2a", 0, 0, 0], ["Ag", "2c", 0, 0.5, 0.25], ["In", "2b", 0, 0, 0.5], ["Ga", "2d", 0, 0.5, 0.75], ["Se", "8g", 0.2316, 0.2643, 0.6312]], "relaxed_in": "r²SCAN+rVV10", "starting_structure": "a calculated one from the Materials Project"}, "values": {"host_band_gap_eV": 1.6, "stable_charges": [0], "transition_levels": []}, "ground_state": {"method": "r²SCAN+rVV10", "program": "our DFT code", "energy_above_hull_meV_per_atom": 1, "magnetic_order": "none"}, "notes_on_the_results": {"notes": ["VASP then ran DD-RSH-CAM on one of the defect's structures and on the perfect cell, with the atoms held. Those are the states that were stable in r²SCAN or might become so, and the hybrid hasn't tested any other charge. The valence-band top is the perfect cell's highest level, moved by r²SCAN's step from its k-point to the true top, and the gap of 1.6 eV is DD-RSH-CAM's by our DFT code. DD-RSH-CAM's share of exact exchange falls from 100% at short range to 12% at long range, which is the inverse of the crystal's electronic permittivity, and is half way between at 0.4 Å.", "The defect is neutral at every Fermi level, with no level found in the gap. No positive state was found to be stable in the gap. No negative state was found to be stable in the gap.", "Counting from the valence-band top, the study from r²SCAN+rVV10's energies, in HSE06's gap of 1.2 eV, has no level in the gap.", "At a charge of 0, it has 4 Se at 2.58 Å, where Ga had 4 Se at 2.41 Å."], "on_the_method": {"known_error": "This sort of defect wasn't checked systematically, but donors' levels deeper than 0.1 eV were 0.4 eV from measured ones on average, and anion vacancies' 0.2 eV."}}, "run_times": {"this_property": ["Our DFT code, r²SCAN DFPT permittivity and Born charges with their ground state (8 atoms, 200 k-points, further k-points of its own for the field's response): 78 s on 16 vCPUs (AMD EPYC).", "Our DFT code, RPA@r²SCAN dielectric matrix at one q-point with its ground state (8 atoms, 4 k-points, 868 empty bands, 150 eV screening cutoff): 17 s on 16 vCPUs (AMD EPYC).", "Our DFT code, DD-RSH-CAM single point (8 atoms, 75 k-points): 38 s on 16 vCPUs (AMD EPYC).", "Our DFT code, r²SCAN single point, 2 runs (8 atoms): 7 s (4×4×4 k-mesh) and 19 s (200 k-points) on 4 vCPUs (AMD EPYC).", "Our DFT code, r²SCAN single point with band energies, 2 runs (8 atoms, 5×5×5 k-mesh): 12 s (bands at 3 k-points) and 23 s (bands at 97 k-points) on 4 vCPUs (AMD EPYC).", "Our DFT code, HSE06 single point (8 atoms, 75 k-points): 30 s on 16 vCPUs (AMD EPYC).", "Our DFT code, r²SCAN single point with band energies (8 atoms, 5×5×5 k-mesh, bands at 4 k-points): 10 s on 4 vCPUs (AMD EPYC).", "Our DFT code, r²SCAN DFPT Γ-point phonons, permittivity and Born charges with their ground state (8 atoms, 200 k-points, further k-points of its own for the field's response): 5.1 min on 4 vCPUs (Intel Xeon 6975P-C).", "pydefect, finite-size charge corrections, 11 runs: 1 to 4 s each on 4 vCPUs, summing to 26 s.", "Its runs, timed or not, include those on the perfect crystal, and the semilocal search for the defect's structures."]}}